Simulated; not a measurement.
{"formula": "Ca3Ga3TaSi2O14", "space_group": "P321", "property": "the electronic and static permittivities, Born charges and optical vibrations at Γ", "method": {"name": "the dielectric response, starting from the crystal as relaxed in RPBE", "program": "our DFT code", "run_in": "RPBE", "as_run": ["Our DFT code calculated the response to a field and the vibrations at Γ by perturbation theory in RPBE, for the relaxed crystal."], "by_quantity": ["birefringence: RPBE, of the electrons alone, at long wavelengths; in size", "refractive index: RPBE, of the electrons alone, at long wavelengths"], "in_general": "Perturbation theory gives the electronic permittivity and, except in most magnets, the Born charges. Where it can't take the ground state's functional, another stands in. Harmonic vibrations give the ions' part. Against measurements, r²SCAN's electronic permittivity was typically 5% off (HSE06's 2%), at worst 31% high or 66% low, and the top frequency 3%. Across 120 crystals, r²SCAN's static permittivity was typically 4% off below 20, and 21% above. Our DFT code gives the electrons' response and force constants. A repeat uses VASP. Our own scripts take slopes where runs give only forces or Berry phases, impose symmetry and sum rules, find the modes, and apply Gonze and Lee's formulas."}, "notes": ["Our DFT code calculated the response to a field and the vibrations at Γ by perturbation theory in RPBE, for the relaxed crystal."], "caution": "Some of these results are doubtful; see the notes after them.", "values": {"electronic_permittivity": 3.45, "static_permittivity": null, "refractive_index": 1.858, "birefringence": 0.074, "lowest_optical_vibration_at_Γ_in_cm⁻¹": 14, "highest_vibration_at_Γ_without_the_longitudinal_shift_in_cm⁻¹": 950, "highest_vibration_at_Γ_with_the_longitudinal_shift_in_cm⁻¹": 988}, "structure": {"cell": {"a": 8.316, "c": 5.07}, "sites": [["Ca", "3e", 0.4201, 0, 0], ["Ga", "3f", 0.7411, 0, 0.5], ["Ta", "1a", 0, 0, 0], ["Si", "2d", "1/3", "2/3", 0.5496], ["O", "2d", "1/3", "2/3", 0.2314], ["O", "6g", 0.0894, 0.2245, 0.2326], ["O", "6g", 0.1546, 0.6741, 0.6886]], "relaxed_in": "RPBE", "starting_structure": "a measured one from the Crystallography Open Database"}, "notes_on_the_results": {"notes": ["Electronic permittivity ε∞, with the ions held: 3.36 in the plane of a and b and 3.64 along c, with a mean of 3.45. Well below the gap and above the vibrations, the mean gives a refractive index of 1.858, and the birefringence is 0.074, with the higher index for a field along c.", "Born charges in e, as means over directions, with their range over an element's sites: Ca +2.54, Ga +3.01, Ta +5.81, Si +3.05, O −2.20 to −1.79.", "The static permittivity is too unsure to count as a result. A polar vibration, at 14 cm⁻¹, is too near zero to tell whether the crystal would distort, since for such a vibration a real frequency under 24 cm⁻¹ can't be told from an imaginary one. As calculated, the static permittivity would be 274 in the plane of a and b and 22.6 along c, with a mean of 190. The polar vibrations' mean frequency, weighted by what each adds and taken over inverse squares, is only roughly 14 cm⁻¹.", "Optical vibrations at Γ, without the longitudinal shift, run from 14 to 950 cm⁻¹, and number 66. The lowest one's kinetic energy is 80% Ca and 16% O, and the highest one's 56% O and 44% Si. With the field that a long polar wave brings, the highest frequency in any direction is 988 cm⁻¹."], "on_the_method": {"caveats": ["The static permittivity is too unsure to count as a result. A polar vibration, at 14 cm⁻¹, is too near zero to tell whether the crystal would distort, since for such a vibration a real frequency under 24 cm⁻¹ can't be told from an imaginary one."]}}, "run_times": {"this_calculation": ["Our DFT code, RPBE DFPT Γ-point phonons, permittivity and Born charges with their ground state (23 atoms, 36 k-points, 6×6×6 k-mesh for the field's response in a reduced basis): 4.3 min on 16 vCPUs (AMD EPYC)."]}}